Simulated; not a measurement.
{"material": "amorphous Hf₆₈La₁₉Al₇Zr₆ oxide", "family": "amorphous high-κ oxides", "design": {"base": "Hf", "second": "Al", "second_percent": 7, "third": "Zr", "third_percent": 6, "fourth": "La", "fourth_percent": 19, "nitrogen": 0}, "nominal_atomic_percent": {"Al": 2.44, "Hf": 23.69, "La": 6.62, "O": 65.16, "Zr": 2.09}, "method": "One cell of this glass, which learned potentials quenched from the melt and DFT then relaxed. One cell's values scatter about the glass's. Springs kept the hot anions from pairing. So fast a quench leaves more disorder than a real glass has, and the composition may really crystallise or unmix. VASP then calculated the cells in r²SCAN+rVV10 at one k-point, without spin. A cell counts as relaxed if no force is over 0.15 eV/Å. A learned potential proposes how the ions follow a strain or a field, and directions in which it slides are pinned. That can leave one cell's modulus a fifth too high. The moduli are Voigt's averages, an upper bound. Neighbours are counted within 1.32 times the cation's usual distance to its three nearest anions, and their means are over the cations. The mean bond length averages each kind of bond's median. The formation energy is from the elements' crystals and molecules, whose runs had their own cutoff and k-meshes, with no correction. The electrons' responses are plain r²SCAN's. The spectrum is of independent electrons on a finer mesh, with the empty bands raised by HSE06's shift. Tauc's line is fitted where α is 30,000 to 200,000 per cm, and no gap is given where it ends well below the cells' lowest transitions. The index is at 633 nm, from ε∞ in a finite field, with that spectrum's dispersion.", "check_against_measurements": {"summary": "Against measurements on dense films and bulk glasses of oxides and oxynitrides, this method's mean error, and its root-mean-square error in a change, were: density 1% low and 5% (45 cases); Young's modulus 18% low and 21% (29 cases); index 1% high and 3% (34 cases); dielectric constant κ 3% low and 37% (76 cases); Tauc gap 13% low and 23% (31 cases, and 1 with no value). Over amorphous materials of all sorts, they were 1% high and 2% for 50 bond lengths, and 1% high and 13% for 53 coordination numbers. No formation energy or thermal conductivity was compared.", "properties": {"density": {"bar": "met", "least_change_taken_as_resolved": "12%"}, "Young's modulus": {"bar": "missed, with an error in a change of 21% (23% among films), against a bar of 11% and 64% for predicting no change", "least_change_taken_as_resolved": "26%"}, "refractive index": {"bar": "missed, with an error in a change of 4.1% among films, against a bar of 3.5% and 19% for predicting no change", "least_change_taken_as_resolved": "7%"}, "dielectric constant κ": {"bar": "missed, with an error in a change of 37% (45% among films), against a bar of 15% and 90% for predicting no change", "least_change_taken_as_resolved": "57%"}, "Tauc gap": {"bar": "missed, with an error in a change of 23%, against a bar of 9% and 39% for predicting no change", "least_change_taken_as_resolved": "26%"}, "mean bond length": {"bar": "missed, with an error in a change of 2.7% among films, against a bar of 2% and 22% for predicting no change", "least_change_taken_as_resolved": "4%"}, "mean coordination number": {"bar": "missed, with an error in a change of 13% (15% among films), against a bar of 10% and 69% for predicting no change", "least_change_taken_as_resolved": "17%"}}}, "atoms_in_the_cell": {"Al": 2, "Hf": 24, "La": 6, "O": 64, "Zr": 2}, "density_g_per_cm3": 8.549, "youngs_modulus_gpa": 117.252, "mean_coordination": 6.471, "mean_bond_length_angstrom": 2.185, "formation_energy_ev_per_atom": -3.734, "static_dielectric_constant": 23.147, "refractive_index": 2.094, "tauc_gap_ev": 5.485, "bulk_modulus_gpa": 119.782, "shear_modulus_gpa": 43.854, "electronic_dielectric_constant": 4.263, "hse06_gap_between_levels_at_gamma_ev": 5.472, "failures": [], "structure_from_the_learned_potential": {"cubic_cell_side_angstrom": 10.812, "positions_angstrom": {"Al": [[3.299, 6.668, 5.109], [5.8, 4.798, 4.585]], "Hf": [[2.518, 3.042, 5.224], [7.913, 5.011, 0.647], [9.22, 4.377, 4.253], [7.814, 1.517, 1.959], [7.691, 4.101, 7.61], [9.936, 9.301, 1.822], [0.363, 7.653, 4.383], [6.769, 8.073, 0.117], [4.634, 3.163, 2.073], [8.309, 9.562, 5.272], [6.054, 2.694, 9.922], [3.621, 8.206, 9.479], [4.48, 0.107, 0.552], [2.937, 4.94, 10.229], [0.098, 3.574, 9.903], [4.577, 9.174, 6.135], [4.718, 5.386, 7.487], [8.349, 7.135, 8.114], [9.645, 0.655, 10.022], [0.397, 7.605, 10.112], [2.491, 10.329, 4.012], [5.814, 10.074, 3.207], [7.702, 7.121, 3.196], [6.628, 10.434, 8.601]], "La": [[3.88, 7.028, 2.045], [6.274, 1.756, 5.663], [1.129, 1.987, 2.104], [0.781, 5.516, 7.162], [10.226, 1.538, 6.541], [2.828, 1.359, 8.584]], "O": [[2.651, 9.951, 6.261], [7.388, 5.512, 4.396], [3.065, 5.005, 5.991], [0.192, 3.948, 3.258], [5.854, 4.147, 6.257], [1.523, 1.22, 4.532], [0.511, 5.635, 9.64], [4.536, 5.862, 3.998], [0.839, 9.396, 3.143], [10.274, 7.845, 8.247], [7.086, 8.482, 8.941], [1.51, 4.114, 0.786], [4.104, 4.832, 1.093], [0.57, 1.713, 10.609], [7.494, 4.13, 9.673], [3.646, 2.094, 6.498], [9.271, 5.299, 7.796], [4.07, 2.163, 0.368], [10.251, 6.016, 5.051], [9.641, 0.526, 1.562], [3.117, 9.954, 10.369], [1.752, 8.349, 8.814], [3.475, 8.374, 4.271], [5.008, 9.101, 1.722], [7.858, 1.462, 10.69], [4.982, 7.258, 10.563], [4.593, 10.753, 4.613], [10.433, 9.463, 5.699], [2.98, 3.097, 3.229], [5.093, 0.936, 9.323], [7.647, 0.023, 3.446], [8.406, 0.658, 5.765], [10.33, 9.52, 10.624], [8.261, 6.69, 10.339], [3.255, 6.209, 8.628], [6.64, 5.883, 7.87], [5.676, 3.237, 3.818], [2.324, 6.91, 0.18], [6.626, 6.437, 1.65], [7.99, 8.703, 1.648], [6.221, 10.032, 10.621], [6.566, 3.405, 1.112], [8.596, 10.722, 8.524], [9.745, 2.486, 8.713], [4.663, 4.048, 9.134], [4.585, 9.32, 8.139], [8.167, 7.984, 6.388], [0.724, 0.219, 8.096], [9.732, 4.177, 0.615], [10.667, 7.408, 1.286], [6.573, 8.512, 4.259], [4.515, 7.163, 6.387], [8.534, 2.868, 3.114], [6.35, 10.178, 6.511], [1.947, 3.573, 8.959], [0.791, 3.419, 6.113], [1.607, 6.478, 3.253], [3.047, 0.242, 2.252], [9.077, 5.692, 2.492], [5.753, 1.042, 2.068], [1.635, 7.418, 5.941], [6.808, 2.235, 7.994], [9.293, 8.351, 3.717], [8.579, 3.382, 5.908]], "Zr": [[0.922, 9.253, 7.212], [0.372, 5.413, 1.896]]}}, "structure_relaxed_by_dft": {"cubic_cell_side_angstrom": 10.74, "positions_angstrom": {"Al": [[3.201, 6.617, 4.986], [5.848, 4.724, 4.538]], "Hf": [[2.233, 3.162, 5.067], [7.913, 4.963, 0.695], [9.369, 4.301, 4.379], [7.807, 1.575, 1.967], [7.624, 4.023, 7.583], [9.858, 9.296, 1.843], [0.4, 7.693, 4.346], [6.738, 8.007, 0.139], [4.637, 3.059, 2.088], [8.234, 9.484, 5.27], [6.024, 2.635, 9.887], [3.608, 8.096, 9.413], [4.429, 0.082, 0.521], [2.996, 4.85, 10.178], [0.061, 3.572, 9.812], [4.534, 9.087, 6.068], [4.639, 5.316, 7.379], [8.266, 7.05, 8.06], [9.601, 0.638, 9.89], [0.349, 7.574, 10.084], [2.489, 10.366, 4.015], [5.812, 9.992, 3.15], [7.737, 7.022, 3.244], [6.575, 10.361, 8.535]], "La": [[3.93, 6.937, 2.032], [6.249, 1.721, 5.605], [1.013, 1.97, 2.04], [0.761, 5.592, 7.177], [10.136, 1.507, 6.473], [2.772, 1.433, 8.506]], "O": [[2.635, 9.967, 6.236], [7.447, 5.418, 4.424], [2.891, 5.007, 5.897], [0.427, 3.99, 3.268], [5.754, 4.06, 6.197], [1.367, 1.27, 4.473], [0.323, 5.631, 9.652], [4.559, 5.78, 3.995], [0.844, 9.43, 3.141], [10.185, 7.796, 8.182], [7.049, 8.415, 8.893], [1.535, 4.053, 0.726], [4.167, 4.744, 1.1], [0.605, 1.699, 10.452], [7.437, 4.105, 9.644], [3.287, 2.211, 6.414], [9.195, 5.233, 7.689], [4.064, 2.159, 0.322], [10.179, 6.099, 5.008], [9.618, 0.577, 1.517], [3.055, 9.768, 10.379], [1.725, 8.231, 8.773], [3.459, 8.37, 4.235], [4.999, 9.006, 1.678], [7.793, 1.413, 10.599], [4.976, 7.125, 10.473], [4.595, 10.702, 4.568], [10.341, 9.443, 5.702], [3.008, 3.057, 3.219], [5.004, 0.886, 9.246], [7.626, 0.053, 3.415], [8.324, 0.662, 5.718], [10.207, 9.449, 10.552], [8.279, 6.644, 10.301], [3.203, 6.137, 8.572], [6.551, 5.81, 7.814], [5.808, 3.168, 3.74], [2.291, 6.745, 0.237], [6.635, 6.368, 1.69], [7.935, 8.656, 1.669], [6.177, 9.952, 10.54], [6.609, 3.343, 1.154], [8.553, 10.62, 8.404], [9.615, 2.495, 8.622], [4.624, 3.969, 9.034], [4.556, 9.212, 8.084], [8.091, 7.86, 6.317], [0.669, 0.233, 8.11], [9.704, 4.044, 0.695], [10.676, 7.432, 1.386], [6.536, 8.437, 4.223], [4.423, 7.087, 6.315], [8.742, 2.822, 3.119], [6.322, 10.069, 6.462], [1.863, 3.646, 8.802], [0.378, 3.598, 5.829], [1.743, 6.458, 3.348], [3.038, 0.323, 2.237], [9.13, 5.641, 2.502], [5.719, 1.023, 2.012], [1.623, 7.468, 5.932], [6.732, 2.152, 7.971], [9.249, 8.358, 3.709], [8.404, 3.273, 5.864]], "Zr": [[0.911, 9.204, 7.201], [0.467, 5.415, 1.865]]}}, "run_times": ["melt and quench on the learned potential PET-MAD-S 1.6 (with VASP's single points, to correct its pressure), 6 runs (98 to 103 atoms): 6,865 to 13,785 s each on 4 vCPUs (AMD EPYC).", "r²SCAN+rVV10 relaxation in VASP, 6 runs (98 to 103 atoms): 817 to 6,645 s each on 16 vCPUs (AMD EPYC).", "r²SCAN response to a field in VASP, 4 runs (98 to 103 atoms): 1,812 to 3,550 s each on 16 vCPUs (AMD EPYC, Intel Xeon).", "r²SCAN+rVV10 force constants in VASP, 4 runs (98 to 103 atoms): 529 to 1,631 s each on 16 vCPUs (AMD EPYC, Intel Xeon).", "r²SCAN+rVV10 elastic constants in VASP, 6 runs (98 to 103 atoms): 1,655 to 2,776 s each on 16 vCPUs (AMD EPYC, Intel Xeon).", "HSE06 levels in VASP, 4 runs (98 to 103 atoms): 281 to 408 s each on 16 vCPUs (AMD EPYC, Intel Xeon).", "r²SCAN optical spectrum in VASP, 4 runs (98 to 103 atoms): 815 to 1,125 s each on 16 vCPUs (AMD EPYC, Intel Xeon)."]}